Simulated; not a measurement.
{"formula": "Li3TaO4", "space_group": "C2/c", "property": "point defect", "of": {"defect": "interstitial Ta"}, "method": {"name": "HSE06 supercell at one k-point, with the atoms held where r²SCAN left them after a search in PBEsol, and corrected for its size", "program": "VASP 6.6.1, with our DFT code for the band gap and the permittivities, and pydefect 0.10.1 for the correction", "known_error": "This sort of defect wasn't checked systematically, but donors' levels deeper than 0.1 eV were 0.3 eV from measured ones on average, and anion vacancies' 0.5 eV."}, "notes": ["Charges from +5 to −3 were calculated, in a supercell of 128 atoms whose images lie 9.3 Å apart. There, at one mean-value k-point, away from Γ, VASP relaxed 26 defect structures with PBEsol, and then, with r²SCAN, the best at each charge that the defect held. A relaxation stops, often at its first step in the second functional, once it is predicted to gain under 4 meV more in the first or 8 meV in the second, and that gain is counted. One that runs out of steps may have up to 50 meV left. The size correction (after Kumagai and Oba) uses a static permittivity of 14 to 21 by axis.", "The remaining notes are on the crystal's structure and ground state.", "In a wide-gap oxide of Ti, V, Nb, Ta, Mo or W, the gap in r²SCAN is typically 0 to 15% below the measured edge of absorption, by our tests."], "caution": "Some of these results are doubtful; see the notes after them.", "values": {"host_band_gap_eV": 6.21, "stable_charges": null, "transition_levels": [{"charges": "+5/+3", "above_valence_band_eV": 3.69, "below_conduction_band_eV": 2.52}, {"charges": "+3/+2", "above_valence_band_eV": 4.28, "below_conduction_band_eV": 1.93}, {"charges": "+2/+1", "above_valence_band_eV": 4.36, "below_conduction_band_eV": 1.86}, {"charges": "+1/0", "above_valence_band_eV": 4.97, "below_conduction_band_eV": 1.24}, {"charges": "0/-3", "above_valence_band_eV": null, "below_conduction_band_eV": null}]}, "structure": {"cell": {"a": 8.478, "b": 8.494, "c": 9.28, "beta": 117.06}, "sites": [["Li", "8f", 0.0413, 0.1023, 0.1251], ["Li", "8f", 0.1809, 0.3767, 0.3637], ["Li", "8f", 0.1869, 0.1186, 0.8862], ["Ta", "8f", 0.0796, 0.3583, 0.6248], ["O", "8f", 0.0578, 0.3904, 0.1126], ["O", "8f", 0.0606, 0.1372, 0.6179], ["O", "8f", 0.1657, 0.3762, 0.8625], ["O", "8f", 0.1956, 0.1249, 0.3678]], "relaxed_in": "r²SCAN", "starting_structure": "a measured one from the Crystallography Open Database"}, "ground_state": {"method": "r²SCAN", "program": "our DFT code", "energy_above_hull_meV_per_atom": 0, "magnetic_order": "none"}, "notes_on_the_results": {"notes": ["VASP then ran HSE06 on nine of the defect's structures and on the perfect cell, with the atoms held. Those are the states that were stable in r²SCAN or might become so, and the hybrid hasn't tested any other charge. The valence-band top is the perfect cell's highest level, moved by r²SCAN's step from its k-point to the true top, and the gap of 6.2 eV is HSE06's by our DFT code. These values leave out spin–orbit coupling, which narrows the ground state's gap by 0.05 eV.", "The study in r²SCAN has these doubts. The closed shell at a charge of −1 came out unstable beside a stable open one, from whose structure it wasn't started. So a lower form or spin of it may have been missed, and its energy and levels aren't settled. The hybrid ran only on its structures, so a level beside a charge of −1 isn't settled here either.", "As the Fermi level rises through the gap, the defect's charge seems to go from +5 to +3, then +2, then +1, then 0, then −3. (+5/+3) lies 3.69 eV above the valence-band top and 2.52 eV below the conduction-band bottom. It takes more than one electron at once (negative U), and there the charge +4 lies 0.16 eV higher. (+3/+2) lies 4.28 eV above the valence-band top and 1.93 eV below the conduction-band bottom. (+2/+1) lies 4.36 eV above the valence-band top and 1.86 eV below the conduction-band bottom. (+1/0) lies 4.97 eV above the valence-band top and 1.24 eV below the conduction-band bottom. (0/−3) isn't settled, and came out 5.80 eV above the valence-band top and 0.41 eV below the conduction-band bottom. It takes more than one electron at once (negative U), and there the charge −1 lies 0.29 eV higher and −2 lies 0.00 eV higher.", "Counting from the valence-band top, the study from r²SCAN's energies, in the same gap, has (+5/+3) at 3.71 eV; (+3/+2) at 4.26 eV; (+2/+1) at 4.34 eV; (+1/0) at 4.88 eV; (0/−2) at 5.71 eV; (−2/−3) at 5.80 eV. Not all of that study's levels are settled.", "At a charge of +3, it has 6 O at 2.01 to 2.17 Å, and one Li atom has moved 2.6 Å away from it. At a charge of +2, with one unpaired electron and 67% of the atoms' spin on one Ta, it has 6 O at 2.01 to 2.23 Å, and one Li atom has moved 2.6 Å away from it. At a charge of +1, it has 6 O at 2.09 to 2.19 Å, and one Li atom has moved 2.6 Å away from it. At a charge of +5, it has 6 O at 1.95 to 2.08 Å, and one Li atom has moved 2.7 Å away from it. At a charge of 0, with one unpaired electron and 63% of the atoms' spin on one Ta, it has 6 O at 2.15 to 2.20 Å, and one Li atom has moved 2.6 Å away from it.", "Where Ta has a partly filled d or f shell, its levels are less sure, since its structures and spins are r²SCAN's, and a hybrid too can misplace such a shell. At a charge of +5 the correction for the cell's size is 3.2 eV. It takes the charge as a point, and hasn't been tested here at so high a charge, so what rests on that state is less sure than usual.", "Each charge's spin was chosen in PBEsol, at a k-point that splits degenerate levels, so a higher one may be the true one. Only its likeliest places were calculated, so a lower one may have been missed. At a charge of +3, +2, +1, +5 and 0 it has pushed one Li so far that it may have taken that atom's site, and left that atom as the interstitial. The two may then cost less apart. Only the nearest neighbours are listed, so longer bonds may be left out.", "The charge +2 is stable by only 0.04 eV, which is within this method's error, so it may not be stable at all. In such a compound of Ta, HSE06's gap may be too wide as well as too narrow, and the levels' depths err with it."]}, "run_times": {"this_property": ["Our DFT code, r²SCAN single point (32 atoms, 32 k-points): 11 s on 4 vCPUs (AMD EPYC).", "Our DFT code, HSE06 single point with band energies (32 atoms, 18 k-points, bands at 3 k-points): 64 s on 16 vCPUs (AMD EPYC).", "Our DFT code, r²SCAN single point with band energies (32 atoms, 72 k-points, bands at 4 k-points): 7 s on 16 vCPUs (AMD EPYC).", "Our DFT code, r²SCAN DFPT Γ-point phonons, permittivity and Born charges with their ground state (32 atoms, 32 k-points, further k-points of its own for the field's response): 52 s on 16 vCPUs (AMD EPYC).", "pydefect, finite-size charge corrections, 41 runs: 2 to 5 s each on 4 vCPUs, summing to 2.0 min.", "Its runs, timed or not, include those on the perfect crystal, and the semilocal search for the defect's structures."]}}